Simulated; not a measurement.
{"series": "Films of TiN(001) between two crystals of Rh(111)", "what_changes": "the film's thickness", "about": "These values are gathered from the members' own records, and the series may have further members that aren't given here. A pair of members is compared in the methods that have both. The methods disagree on it if two put it in opposite orders, each by more than any stated margin, and it's otherwise too close to tell if one is within that margin. Signs are counted likewise. A percentage is null where the mean size is within the margin. Agreement between methods doesn't show that they're right.", "quantities": [{"quantity": "the specific resistance at 300 K, in fΩ m²", "methods_and_checks": ["Landauer transmission at zero bias between perfect leads, by plane-wave DFT, with every method on one structure. The value is 1/G − (1/G₁ + 1/G₂)/2, where G₁ and G₂ are the ballistic conductances of the two leads alone. This method missed its lab check. On sharp joins of 27 pairs of elemental metals, the main method differed from the resistances measured in cold, mostly sputtered multilayers by a factor of 1.8 on average, with 16 too high, and several off by over threefold. A magnet counted by a quarter of the sum of its two spins' resistances. Without the 4 pairs that mix most in those samples the mean factor was 1.6. Where two pairs' measurements differ by over 75%, it ordered them rightly 83% of the time. Through a layer of h-BN it was many orders of magnitude under the one measurement, whose transferred sheet may not have been in clean contact. We found no usable measurement for a conducting liner, a residue or a compound's join."], "members": [{"member": "1 atomic plane of TiN(001)", "note": "16:11:16 cells of Rh:TiN:Rh, with their closest rows of metal atoms 4° apart and strains of up to 1.6%.", "r²SCAN": 0.859, "PBEsol": 0.792, "LAK": 0.934}, {"member": "2 atomic planes of TiN(001)", "note": "16:11:16 cells of Rh:TiN:Rh, with their closest rows of metal atoms 4° apart and strains of up to 1.6%.", "r²SCAN": 1.78, "PBEsol": 1.63, "LAK": 1.95}, {"member": "4 atomic planes of TiN(001)", "note": "16:11:16 cells of Rh:TiN:Rh, with their closest rows of metal atoms 4° apart and strains of up to 1.6%.", "r²SCAN": 2.54, "PBEsol": 2.37, "LAK": 2.69}, {"member": "6 atomic planes of TiN(001)", "note": "16:11:16 cells of Rh:TiN:Rh, with their closest rows of metal atoms 4° apart and strains of up to 1.6%. In r²SCAN, PBEsol and LDA: some or all of the moments that the run started with faded. The largest moment between the leads is 0.0 μB in r²SCAN, 0.0 μB in PBEsol and 0.0 μB in LDA. Other forms, in r²SCAN: 3.08 (0.01 J/m² higher).", "r²SCAN": 4.16, "PBEsol": 3.81, "LDA": 3.8}], "agreement": {"margin": 0.02, "all methods": {"on_each_member's_sign": {"agree": 4, "disagree": 0}, "on_each_pair's_order": {"agree": 6, "disagree": 0}}, "PBEsol against r²SCAN": {"on_each_member's_sign": {"agree": 4, "disagree": 0}, "on_each_pair's_order": {"agree": 6, "disagree": 0}, "mean_difference": -0.184, "mean_absolute_difference_as_percent_of_the_mean_size": 7.9, "mean_absolute_difference_in_changes_between_members_as_percent_of_their_mean_size": 8.1}, "LAK against r²SCAN": {"on_each_member's_sign": {"agree": 3, "disagree": 0}, "on_each_pair's_order": {"agree": 3, "disagree": 0}, "mean_difference": 0.132, "mean_absolute_difference_as_percent_of_the_mean_size": 7.6, "mean_absolute_difference_in_changes_between_members_as_percent_of_their_mean_size": 5.7}}}, {"quantity": "the work of adhesion (the least, where several interfaces were parted), in J/m²", "methods_and_checks": ["Plane-wave DFT, at 0 K, with the other methods as single points. Works of adhesion missed our lab check, on 12 similar pairs, nearly all with Cu. Clean cells at 0 K differed from the measurements, most of which were made hot, by 99% of their size on average (10 too high)."], "members": [{"member": "1 atomic plane of TiN(001)", "note": "16:11:16 cells of Rh:TiN:Rh, with their closest rows of metal atoms 4° apart and strains of up to 1.6%.", "r²SCAN": 2.24, "PBEsol": 2.5, "RPBE": 1.59}, {"member": "2 atomic planes of TiN(001)", "note": "16:11:16 cells of Rh:TiN:Rh, with their closest rows of metal atoms 4° apart and strains of up to 1.6%.", "r²SCAN": 2.02, "PBEsol": 2.29, "RPBE": 1.36}, {"member": "4 atomic planes of TiN(001)", "note": "16:11:16 cells of Rh:TiN:Rh, with their closest rows of metal atoms 4° apart and strains of up to 1.6%.", "r²SCAN": 2.12, "PBEsol": 2.25, "RPBE": 1.4}, {"member": "6 atomic planes of TiN(001)", "note": "16:11:16 cells of Rh:TiN:Rh, with their closest rows of metal atoms 4° apart and strains of up to 1.6%.", "r²SCAN": 2.21, "PBEsol": 2.24, "RPBE": 1.49}], "agreement": {"margin": 0.05, "all methods": {"on_each_member's_sign": {"agree": 4, "disagree": 0}, "on_each_pair's_order": {"agree": 2, "disagree": 0, "too_close_to_tell": 4}}, "PBEsol against r²SCAN": {"on_each_member's_sign": {"agree": 4, "disagree": 0}, "on_each_pair's_order": {"agree": 2, "disagree": 0, "too_close_to_tell": 4}, "mean_difference": 0.172, "mean_absolute_difference_as_percent_of_the_mean_size": 8.0, "mean_absolute_difference_in_changes_between_members_as_percent_of_their_mean_size": 113.3}, "RPBE against r²SCAN": {"on_each_member's_sign": {"agree": 4, "disagree": 0}, "on_each_pair's_order": {"agree": 4, "disagree": 0, "too_close_to_tell": 2}, "mean_difference": -0.688, "mean_absolute_difference_as_percent_of_the_mean_size": 32.0, "mean_absolute_difference_in_changes_between_members_as_percent_of_their_mean_size": 36.0}}}]}